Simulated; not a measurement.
{"formula": "Bi25GaO39", "space_group": "P1", "property": "point defect", "of": {"defect": "F on O's site", "site": ["O", "1a", 0.972, 0.5912, 0.0987]}, "method": {"name": "HSE06 supercell at one k-point, with the atoms held where r²SCAN left them after a search in PBEsol, and corrected for its size", "program": "VASP 6.6.1, with our DFT code for the band gap and the permittivities, and pydefect 0.10.1 for the correction"}, "notes": ["But for a few atoms, the crystal's cell is nearly 2 copies of a smaller one. The smaller cell's bands and phonon branches are folded into this one's zone, so a gap may be direct, or a state or mode lie at Γ, only by that folding.", "Only the nearest neighbours are listed, so longer bonds may be left out.", "In such a compound of Bi, HSE06's gap may be too wide as well as too narrow, and the levels' depths err with it.", "The remaining notes are on the crystal's structure and ground state.", "With spin–orbit coupling a gap in r²SCAN is usually too narrow, so it needn't be nearer the real one than the gap without."], "caution": "Some of these results are doubtful; see the notes after them.", "structure": {"cell": {"a": 8.879, "b": 8.917, "c": 14.404, "alpha": 90.49, "beta": 90.35, "gamma": 109.78}, "sites": [["Bi", "1a", 0, 0, 0], ["Bi", "1a", -0.0093, 0.3274, 0.5182], ["Bi", "1a", 0.0312, 0.6745, 0.6737], ["Bi", "1a", 0.094, 0.6238, 0.9245], ["Bi", "1a", 0.1637, 0.8296, 0.1884], ["Bi", "1a", 0.2048, 0.1954, 0.3286], ["Bi", "1a", 0.2458, 0.0747, 0.5759], ["Bi", "1a", 0.2575, 0.734, 0.435], ["Bi", "1a", 0.2844, 0.4213, 0.7579], ["Bi", "1a", 0.3459, 0.0473, 0.8391], ["Bi", "1a", 0.3502, 0.3806, 0.0089], ["Bi", "1a", 0.4443, 0.594, 0.237], ["Bi", "1a", 0.4908, 0.8289, 0.6709], ["Bi", "1a", 0.4948, 0.4823, 0.5016], ["Bi", "1a", 0.5032, 0.8379, 0.0175], ["Bi", "1a", 0.5411, 0.1866, 0.167], ["Bi", "1a", 0.593, 0.1214, 0.4161], ["Bi", "1a", 0.6543, 0.3284, 0.6891], ["Bi", "1a", 0.7102, 0.6765, 0.8521], ["Bi", "1a", 0.7547, 0.257, 0.9379], ["Bi", "1a", 0.7982, 0.9295, 0.247], ["Bi", "1a", 0.8206, 0.867, 0.5095], ["Bi", "1a", 0.8438, 0.5477, 0.3373], ["Bi", "1a", 0.9154, 0.0828, 0.7451], ["Bi", "1a", 0.9961, 0.3606, 0.1574], ["Ga", "1a", 0.7668, 0.6047, 0.0902], ["O", "1a", 0.0086, 0.1058, 0.2107], ["O", "1a", 0.0166, 0.6088, 0.4567], ["O", "1a", 0.09, 0.3192, 0.0326], ["O", "1a", 0.1558, 1.0021, 0.7067], ["O", "1a", 0.1846, 0.6669, 0.7815], ["O", "1a", 0.1971, 0.1494, 0.9042], ["O", "1a", 0.211, 0.6635, 0.2725], ["O", "1a", 0.2583, 0.7239, 0.5929], ["O", "1a", 0.2652, 0.8326, 0.9738], ["O", "1a", 0.274, 0.3154, 0.5927], ["O", "1a", 0.2945, 0.357, 0.2209], ["O", "1a", 0.3094, 0.035, 0.2794], ["O", "1a", 0.3195, 0.5284, 0.4202], ["O", "1a", 0.3334, 0.5278, 0.9015], ["O", "1a", 0.3853, 0.6059, 0.0924], ["O", "1a", 0.4484, 0.2858, 0.4044], ["O", "1a", 0.4572, 0.2952, 0.7886], ["O", "1a", 0.4773, 0.9274, 0.148], ["O", "1a", 0.4813, 0.0995, 0.604], ["O", "1a", 0.4893, 0.5909, 0.7082], ["O", "1a", 0.52, 0.1123, 0.9623], ["O", "1a", 0.5749, 0.8025, 0.537], ["O", "1a", 0.652, 0.5077, 0.1947], ["O", "1a", 0.6656, 0.5053, 0.9823], ["O", "1a", 0.6897, 0.6434, 0.404], ["O", "1a", 0.688, 0.1842, 0.2799], ["O", "1a", 0.7022, 0.1613, 0.7723], ["O", "1a", 0.7578, 0.3299, 0.4711], ["O", "1a", 0.7689, 0.2241, 0.0926], ["O", "1a", 0.7829, 0.819, 0.0941], ["O", "1a", 0.7695, 0.8501, 0.7222], ["O", "1a", 0.8127, 0.5292, 0.7844], ["O", "1a", 0.8247, 0.0418, 0.919], ["O", "1a", 0.8202, 0.0214, 0.4028], ["O", "1a", 0.8837, 0.0989, 0.5922], ["O", "1a", 0.9582, 0.7959, 0.2854], ["O", "1a", 0.9575, 0.7942, 0.9038], ["O", "1a", 0.9662, 0.4203, 0.6475], ["O", "1a", 0.972, 0.5912, 0.0987]], "relaxed_in": "r²SCAN", "starting_structure": "a calculated one from the Materials Project"}, "values": {"host_band_gap_eV": 3.42, "stable_charges": [1, -1], "transition_levels": [{"charges": "+1/-1", "above_valence_band_eV": 3.1, "below_conduction_band_eV": 0.32}]}, "ground_state": {"method": "r²SCAN", "program": "our DFT code", "energy_above_hull_meV_per_atom": 3, "magnetic_order": "none"}, "notes_on_the_results": {"notes": ["Charges from +1 to −1 were calculated, in a supercell of 130 atoms whose images lie 10.2 Å apart. There, at one mean-value k-point, away from Γ, VASP relaxed twelve defect structures with PBEsol, and then, with r²SCAN, the best at each charge that the defect held. A relaxation stops, often at its first step in the second functional, once it is predicted to gain under 4 meV more in the first or 8 meV in the second, and that gain is counted. One that runs out of steps may have up to 50 meV left. The size correction (after Kumagai and Oba) uses a static permittivity of 38 to 48 by axis. Of three sites it is on the one that is lowest at a charge of +1, by 0.01 and 0.71 eV in PBEsol. Its other charges were started only there, and on another site its levels may differ. Of the 39 sites that O has, only three were calculated.", "VASP then ran HSE06 on two of the defect's structures and on the perfect cell, with the atoms held. Those are the states that were stable in r²SCAN or might become so, and the hybrid hasn't tested any other charge. The valence-band top is the perfect cell's highest level, moved by r²SCAN's step from its k-point to the true top, and the gap of 3.4 eV is HSE06's by our DFT code. These values leave out spin–orbit coupling, which narrows the ground state's gap by 0.26 eV.", "As the Fermi level rises through the gap, the defect's charge goes from +1 to −1. (+1/−1) lies 3.10 eV above the valence-band top and 0.32 eV below the conduction-band bottom. It takes more than one electron at once (negative U), and there the charge 0 lies 0.32 eV higher by a hydrogen-like estimate.", "Counting from the valence-band top, the study from r²SCAN's energies, in the same gap, has (+1/−1) at 3.02 eV.", "At a charge of +1, it has 1 Ga at 1.92 Å, where O had 1 Ga at 1.87 Å and 1 Bi at 2.31 Å (of which 1 Bi is now 2.64 Å away). At a charge of −1, it has 1 Ga at 1.92 Å, where O had 1 Ga at 1.87 Å and 1 Bi at 2.31 Å (of which 1 Bi is now 2.73 Å away), and one O atom has moved 0.8 Å off its site.", "At a charge of −1 the extra electrons spread widely from each of the search's usual starting structures that settled in PBEsol, whose conduction band lies too low. So three distorted starting structures were relaxed again at a k-point where that band lies 0.27 eV higher. The lowest structure that kept those electrons localised was relaxed in r²SCAN at the usual k-point, and kept them there too.", "The remaining notes are on the crystal's structure and ground state.", "The ground state's band edges weren't searched for again with spin–orbit coupling, so its gap with that may be too wide.", "Without spin–orbit coupling, a wide gap in r²SCAN of an oxide of Bi is typically within about 10% of the measured edge of absorption."], "on_the_method": {"known_error": "Twenty donors' levels were 0.13 eV from measured ones on average, but the eight deeper than 0.1 eV were 0.3 off and the worst 1.2."}}, "run_times": {"this_property": ["Our DFT code, r²SCAN single point (65 atoms, 12 k-points): 31 s on 16 vCPUs (AMD EPYC).", "Our DFT code, HSE06 single point with band energies (65 atoms, 6 k-points, bands at 1 k-point): 9.2 min on 32 vCPUs (AMD EPYC).", "Our DFT code, r²SCAN single point with band energies (65 atoms, 18 k-points, bands at 4 k-points): 32 s on 16 vCPUs (AMD EPYC).", "Our DFT code, r²SCAN DFPT Γ-point phonons, permittivity and Born charges with their ground state (65 atoms, 18 k-points, further k-points of its own for the field's response): 2.3 h on 16 vCPUs (AMD EPYC).", "pydefect, finite-size charge corrections, 14 runs: 2 to 4 s each on 4 vCPUs (AMD EPYC), summing to 42 s.", "Its runs, timed or not, include those on the perfect crystal, and the semilocal search for the defect's structures."]}}